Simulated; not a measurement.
{"formula": "Na2In2B2P4O16(OH)2", "space_group": "P2_1/c", "property": "electric field gradients and quadrupole couplings", "method": {"name": "r²SCAN", "program": "dft", "known_error": "In our tests on 74 crystals, 83 quadrupole couplings of various elements lay typically 10% from the measured ones, and within 25% four times in five, though small ones can be far off."}, "notes": ["The gradients are for atoms at rest. Vzz is the tensor's principal value of largest size. A coupling is the size of eQVzz/h, for the isotope's tabulated quadrupole moment Q (Stone, IAEA, INDC(NDS)-0833, 2021). A site's number counts its element's sites in the structure's order.", "Spin–orbit coupling is left out, which can move the gradients at and beside In. In our tests it moved some heavy elements' by next to nothing, and Bi's in Bi₂Se₃ by over half.", "Our tests had no ²H. Where water or a CH₃, NH₃ or NH₄ group turns, a measured coupling is an average, and can be far smaller.", "The remaining notes are on the crystal's structure and ground state.", "The gap in r²SCAN is typically 20 to 30% too narrow, by our tests."], "caution": "Some of these results are doubtful; see the notes after them.", "structure": {"cell": {"a": 5.184, "b": 16.823, "c": 8.98, "beta": 121.24}, "sites": [["Na", "4e", 0.0221, 0.1618, 0.1641], ["In", "4e", 0.4771, 0.6598, 0.7992], ["H", "4e", 0.2711, 0.0289, 0.5206], ["B", "4e", 0.3518, 0.5242, 0.2432], ["P", "4e", 0.2328, 0.6689, 0.078], ["P", "4e", 0.2609, 0.0873, 0.9326], ["O", "4e", 0.0164, 0.6357, 0.6197], ["O", "4e", 0.0588, 0.1993, 0.5795], ["O", "4e", 0.1487, 0.5861, 0.1248], ["O", "4e", 0.1777, 0.0132, 0.8115], ["O", "4e", 0.3432, 0.7199, 0.2405], ["O", "4e", 0.362, 0.0572, 0.1199], ["O", "4e", 0.4231, 0.0318, 0.6432], ["O", "4e", 0.487, 0.6588, 0.0398], ["O", "4e", 0.4852, 0.6329, 0.5665]], "relaxed_in": "r²SCAN", "starting_structure": "a measured one from the Crystallography Open Database"}, "values": {"sites": {"Na": {"Vzz_1e21_V_per_m2": -0.5, "asymmetry": 0.37, "isotope": "23Na", "quadrupole_coupling_size_MHz": 1.27, "highest_NQR_line_MHz": 0.648}, "In": {"Vzz_1e21_V_per_m2": -1.15, "asymmetry": 0.99, "isotope": "115In", "quadrupole_coupling_size_MHz": 21.5, "highest_NQR_line_MHz": 3.29}, "H": {"Vzz_1e21_V_per_m2": 4.07, "asymmetry": 0.12, "isotope": "2H", "quadrupole_coupling_size_MHz": 0.281, "highest_NQR_line_MHz": 0.219}, "B": {"Vzz_1e21_V_per_m2": -0.27, "asymmetry": 0.81, "isotope": "11B", "quadrupole_coupling_size_MHz": 0.265, "highest_NQR_line_MHz": 0.146}, "P1": {"Vzz_1e21_V_per_m2": 3.05, "asymmetry": 0.14}, "P2": {"Vzz_1e21_V_per_m2": -3.22, "asymmetry": 0.67}, "O1": {"Vzz_1e21_V_per_m2": 10.1, "asymmetry": 0.3, "isotope": "17O", "quadrupole_coupling_size_MHz": 6.27, "highest_NQR_line_MHz": 1.85}, "O2": {"Vzz_1e21_V_per_m2": 9.64, "asymmetry": 0.49, "isotope": "17O", "quadrupole_coupling_size_MHz": 5.97, "highest_NQR_line_MHz": 1.72}, "O3": {"Vzz_1e21_V_per_m2": 11.5, "asymmetry": 0.48, "isotope": "17O", "quadrupole_coupling_size_MHz": 7.1, "highest_NQR_line_MHz": 2.05}, "O4": {"Vzz_1e21_V_per_m2": 11.7, "asymmetry": 0.36, "isotope": "17O", "quadrupole_coupling_size_MHz": 7.27, "highest_NQR_line_MHz": 2.13}, "O5": {"Vzz_1e21_V_per_m2": 9.61, "asymmetry": 0.36, "isotope": "17O", "quadrupole_coupling_size_MHz": 5.95, "highest_NQR_line_MHz": 1.74}, "O6": {"Vzz_1e21_V_per_m2": 11.9, "asymmetry": 0.39, "isotope": "17O", "quadrupole_coupling_size_MHz": 7.35, "highest_NQR_line_MHz": 2.14}, "O7": {"Vzz_1e21_V_per_m2": -12.1, "asymmetry": 0.88, "isotope": "17O", "quadrupole_coupling_size_MHz": 7.52, "highest_NQR_line_MHz": 2.03}, "O8": {"Vzz_1e21_V_per_m2": 9.62, "asymmetry": 0.44, "isotope": "17O", "quadrupole_coupling_size_MHz": 5.96, "highest_NQR_line_MHz": 1.73}, "O9": {"Vzz_1e21_V_per_m2": 8.91, "asymmetry": 0.56, "isotope": "17O", "quadrupole_coupling_size_MHz": 5.52, "highest_NQR_line_MHz": 1.57}}}, "ground_state": {"method": "r²SCAN", "program": "dft", "energy_above_hull_meV_per_atom": 0, "magnetic_order": "none"}, "notes_on_the_results": {"notes": ["By Löwdin's projections, In's p orbital along the axis of Vzz holds 0.37 electrons, and the two across it 0.37 each on average. These counts move charge from anions to cations, so they compare only between sites with like neighbours, and to about 0.03 electron. In our tests an imbalance of under 0.2 electron followed the gradient poorly.", "Where the asymmetry is near 1, Vzz's sign and axis say little.", "The remaining notes are on the crystal's structure and ground state.", "Learned potentials relaxed some other structures of this formula and put them higher, and DFT didn't calculate them, so one may still be lower."]}, "run_times": {"this_property": ["r²SCAN single point with electric field gradients (60 atoms, 72 k-points): 30 s on 16 vCPUs (AMD EPYC).", "r²SCAN single point (60 atoms, 72 k-points): 46 s on 16 vCPUs (AMD EPYC).", "Together these used 20 vCPU-minutes."]}}